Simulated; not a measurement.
{"formula": "Ir3Zn", "space_group": "Imm2", "property": "Mössbauer parameters", "of": {"nucleus": "193Ir"}, "method": {"name": "r²SCAN", "program": "dft", "known_error": "These runs use's own PAW data, which differ from the ground state's."}, "notes": ["Spin–orbit coupling is left out, which can move the gradients at and beside Ir. In our tests it moved some heavy elements' by next to nothing, and Bi's in Bi₂Se₃ by over half."], "caution": "The crystal's structure or ground state is in some doubt; see the notes after the results.", "values": {"sites": {"Ir1": {"isomer_shift_mm_per_s": 0.06, "quadrupole_splitting_mm_per_s": -1.08, "Vzz_1e21_V_per_m2": -6.97, "asymmetry": 0.06, "Vzz_axis": "along b"}, "Ir2": {"isomer_shift_mm_per_s": 0.0, "quadrupole_splitting_mm_per_s": -0.86, "Vzz_1e21_V_per_m2": -5.55, "asymmetry": 0.02, "Vzz_axis": "at 77° to its shortest bond (to Zn)"}}, "mean_isomer_shift_mm_per_s": 0.02}, "structure": {"cell": {"a": 2.731, "b": 8.726, "c": 4.711}, "sites": [["Ir", "2a", 0, 0, 0], ["Ir", "4d", 0, 0.255, 0.3112], ["Zn", "2b", 0, 0.5, 0.9861]], "relaxed_in": "r²SCAN", "starting_structure": "a calculated one, made by putting other elements into a structure from the Materials Project or the Crystallography Open Database and relaxing it with the learned potential PET-OMat"}, "ground_state": {"method": "r²SCAN", "program": "dft", "energy_above_hull_meV_per_atom": 0, "magnetic_order": "none"}, "notes_on_the_results": {"notes": ["The parameters are for atoms at rest. Velocities are for the γ ray of 73 keV. The splitting has the sign of eQVzz, for the ground level's tabulated quadrupole moment Q of +751 mb (Stone, IAEA, INDC(NDS)-0833, 2021). A site's number counts its element's sites in the structure's order.", "By Löwdin's projections in the DFT code, Ir1's d orbitals hold 8.04 electrons, and dxy + dx²−y² − (dxz + dyz)/2 − dz² is +0.22, with z along the axis of Vzz; Ir2's d orbitals hold 8.01 electrons, and dxy + dx²−y² − (dxz + dyz)/2 − dz² is +0.12, with z along the axis of Vzz. These counts move charge from anions to cations, so they compare only between sites with like neighbours, and to about 0.03 electron. A positive imbalance makes Vzz more positive, but uneven p orbitals, which aren't counted, often outweigh it.", "The isomer shift is against Ir metal, from the density at the nucleus by a straight line that is fitted to the measured shifts of 7 sites. So few sites make the known error itself unsure, and five of them are complex ions, which we calculated in salts of our own choice.", "The remaining notes are on the crystal's structure and ground state.", "Learned potentials relaxed some other structures of this formula and put them higher, and DFT didn't calculate them, so one may still be lower."]}, "run_times": {"this_property": ["r²SCAN single point with electric field gradients (4 atoms, 18,432 k-points): 78 s on 16 vCPUs (Intel Xeon).", "r²SCAN single point with electric field gradients on a coarser k-mesh as a check (4 atoms, 7,680 k-points): 73 s on 4 vCPUs (Intel Xeon).", "r²SCAN single point (4 atoms, 3,888 k-points): 51 s on 4 vCPUs (AMD EPYC).", "Together these used 29 vCPU-minutes."]}}